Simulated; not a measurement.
{"formula": "NdMn12", "space_group": "I-4m2", "property": "plasma frequency and Fermi velocity", "method": {"name": "r²SCAN", "program": "Our DFT code and BoltzTraP2 26.3.1", "known_error": "In our tests on 28 metals, its plasma frequencies missed the measured ones by 13% in the median and were mostly too high, most of all in the magnets Fe and FeSn, at 1.7 and 2.6 times the measured."}, "notes": ["BoltzTraP2 interpolated the bands from 140 irreducible k-points. The sums over the Fermi surface are at 300 K, without spin–orbit coupling. The plasma frequency is Drude's, unscreened. All electrons are taken to have one mean free path λ, which isn't calculated. Correlations that make electrons heavier are left out.", "These are the figures of the magnetic order that is given, and can change much with that order.", "The remaining notes are on the crystal's structure and ground state.", "Nd is calculated as trivalent, with its 4f electrons held in the core, so their moment and levels are left out. Its PAW file is pslibrary's, regenerated with an added f projector that was set by agreement with VASP.", "r²SCAN can give a metal moments that are too large, or that the real one lacks, and can choose the wrong order.", "r²SCAN's large moments on Mn made several metals' volumes over 5% too large in our tests."], "caution": "The crystal's structure or ground state is in some doubt; see the notes after the results.", "structure": {"cell": {"a": 9.167, "c": 5.069}, "sites": [["Nd", "2a", 0, 0, 0], ["Mn", "8h", 0.2455, 0.7455, 0.25], ["Mn", "8i", 0.2306, 0, 0.528], ["Mn", "8i", 0.3533, 0, 0.0384]], "relaxed_in": "r²SCAN", "starting_structure": "a measured one from the Crystallography Open Database"}, "values": {"plasma_frequency_eV": 1.16, "rms_fermi_velocity_1e5_m_per_s": 1.48, "resistivity_times_mean_free_path_1e-16_ohm_m2": 60.1, "lowest_plasma_frequency_eV": 0.84, "highest_plasma_frequency_eV": 1.62, "resistivity_times_mean_free_path_along_best_axis_1e-16_ohm_m2": 31.3, "resistivity_times_mean_free_path_along_worst_axis_1e-16_ohm_m2": 111}, "ground_state": {"method": "r²SCAN", "program": "our DFT code", "energy_above_hull_meV_per_atom": 9, "magnetic_order_without_4f_moments": "antiferromagnetic", "kind_of_order_is_decided_in_this_method": false}, "notes_on_the_results": {"notes": ["The plasma frequency is 0.84 eV in the ab plane and 1.62 along c, with a root mean square of 1.16. On their own k-mesh, these sums have 0.38 states per eV and atom at the Fermi level.", "The resistivity times λ is 111 × 10⁻¹⁶ Ω m² in the ab plane and 31.3 along c, with a harmonic mean of 60.1.", "The remaining notes are on the crystal's structure and ground state.", "Its volume ends 18% larger than in the measured structure from which it began, which is beyond the usual error.", "The crystal's relaxation began in space group I4/mmm with 13 atoms in the primitive cell, and didn't keep that symmetry.", "The magnetic order is undecided, since the runs disagree on how the lowest states rank.", "Against the structure on which the magnetic orders were first compared, the lowest one's relaxation strains the crystal by up to 1.8% and shifts atoms by up to 0.20 Å."]}, "run_times": {"this_property": ["Our DFT code, r²SCAN single point with band energies, 7 runs (26 atoms, 250 k-points, spin-polarised): from 2.1 min (bands at 30 k-points) to 4.8 min (bands at 160 k-points) on 16 vCPUs (AMD EPYC), summing to 27 min.", "BoltzTraP2, band interpolation and Boltzmann transport, 3 runs (26 atoms, 22 bands): from 3 s (60 irreducible k-points) to 4 s (140 irreducible k-points) on 4 vCPUs, summing to 11 s.", "Together these used 7.1 vCPU-hours."]}}